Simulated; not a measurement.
{"formula": "LaZn3As3", "space_group": "R-3", "property": "refractive index and optical absorption", "method": {"name": "r²SCAN by independent particles, moved to HSE06's gap, without excitons, local fields, phonons or spin–orbit coupling", "program": "dft", "known_error": "In our tests on 54 crystals with direct gaps over 1.2 eV, it missed the refractive index measured below the gap by 3% on average, while Abbe numbers were about a quarter too high, and absorption near the edge was often only half the measured."}, "notes": ["r²SCAN misplaces the f levels of La, so the transitions from or to them are unreliable.", "The onsets share the error of HSE06's gap. In our tests on 150 semiconductors to which it gave 1 to 4 eV, HSE06 missed the measured gap by 0.3 eV on average, and was up to about 1 eV too narrow in ionic ones."], "caution": "Some of these results are doubtful; see the notes after them.", "structure": {"cell": {"a": 7.203, "c": 21.233}, "sites": [["La", "6c", 0, 0, 0.1663], ["Zn", "18f", 0.0019, 0.3317, 0.9566], ["As", "18f", 0.0029, 0.3371, 0.079]], "relaxed_in": "r²SCAN", "starting_structure": "a guess, made by putting other elements into another crystal's structure, and relaxing or resizing it with learned potentials"}, "values": {"refractive_index_at_long_wavelengths": 3.47, "electronic_permittivity": 12.1, "refractive_index_at_589_nm": 4.63, "refractive_index_at_589_nm_by_polarisation": {"across c": 4.44, "along c": 5.02}, "birefringence_at_long_wavelengths": 0.107, "birefringence_at_589_nm": 0.574, "abbe_number": null, "onset_of_direct_absorption_at_1_per_μm_eV": 1.8, "onset_above_band_gap_eV": 0.68, "onset_of_direct_absorption_at_10_per_μm_eV": 2.16, "direct_absorption_at_589_nm_per_μm": 9.2, "efficiency_of_an_ideal_solar_cell_0.5_μm_thick_by_direct_absorption_percent": 17.2}, "ground_state": {"method": "r²SCAN", "program": "dft", "energy_above_hull_meV_per_atom": 0, "magnetic_order": "none"}, "notes_on_the_results": {"notes": ["Every transition is moved up by 0.38 eV, which makes the least direct gap 1.41 eV, as in HSE06. The band gap in HSE06 is 1.12 eV, and without phonons nothing is absorbed between the two.", "The transition across r²SCAN's least direct gap, at Γ, is forbidden or nearly so: its Kane energy 2|p|²/m is under 0.01 eV. The first transition at that point whose mean Kane energy is 1 eV or more lies 0.59 eV higher.", "Direct absorption that is under 1 per μm, but can still matter in a thick piece, begins at the least direct gap of 1.41 eV.", "Some polarisation reaches 1 per μm at 1.68 eV, and at 1.87 eV all of them do, a spread of 0.18 eV. By axis, it is first reached at 1.68 eV across c and 1.87 eV along c.", "Up to 8 eV, the mean ε₂, smoothed by 0.1 eV, has a peak of 17 at 3.6 eV.", "Light of 589 nm lies above the direct gap, so the index there is the real part of a complex one, which we haven't tested and which can change fast with the wavelength. The mean index rises by 0.1203 from 656 to 486 nm, for an Abbe number of 30.2, which doesn't count, since the crystal absorbs at or near those wavelengths.", "Sunlight (AM1.5G) offers 43.8 mA/cm² above the band gap of 1.12 eV, of which a film 500 nm thick on a mirror, with no reflection at its front, absorbs 23.1 by direct transitions. With only the radiative loss of a perfect absorber with that gap, a film's efficiency would be 17.2%.", "Spin–orbit coupling, which is left out, narrows the band gap by 0.08 eV, and may move the onsets by as much.", "The remaining notes are on the crystal's structure and ground state.", "At its size, the gap in r²SCAN is typically 20 to 40% too narrow, by our tests, and can be under half the real one."]}, "run_times": {"this_property": ["HSE06 single point with band energies (14 atoms, 4×4×4 k-mesh, bands at 1 k-point): 52 s on 16 vCPUs (AMD EPYC).", "r²SCAN single point with independent-particle optics, 2 runs (14 atoms, 4×4×4 k-mesh): 21 s (1 k-point for the optics, 45 empty bands) and 28 min (84 empty bands, k·p interpolation between the k-points) on 4 vCPUs (AMD EPYC).", "Together these used 2.1 vCPU-hours."]}}